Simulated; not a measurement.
{"formula": "Ca2AlNbO6", "space_group": "P2_1/c", "property": "the electronic and static permittivities, Born charges and optical vibrations at Γ", "method": {"name": "the dielectric response, starting from the crystal as relaxed in PBE0", "program": "our DFT code", "run_in": "PBE0", "by_quantity": ["birefringence: PBE0, of the electrons alone, at long wavelengths; in size", "refractive index: PBE0, of the electrons alone, at long wavelengths"], "in_general": "Perturbation theory gives the electronic permittivity and, except in most magnets, the Born charges. Where it can't take the ground state's functional, another stands in. Harmonic vibrations give the ions' part. Against measurements, r²SCAN's electronic permittivity was typically 5% off (HSE06's 2%), at worst 31% high or 66% low, and the top frequency 3%. Across 120 crystals, r²SCAN's static permittivity was typically 4% off below 20, and 21% above. Our DFT code gives the electrons' response and force constants. A repeat uses VASP. Our own scripts take slopes where runs give only forces or Berry phases, impose symmetry and sum rules, find the modes, and apply Gonze and Lee's formulas.", "caveats": ["Our DFT code calculated the response to a field and the vibrations at Γ by perturbation theory in PBE0, for the relaxed crystal. The force constants come from a coarser k-mesh than usual, and are corrected by the change that r²SCAN shows between the two. The field's k-mesh was a little too coarse. So the response is corrected by two thirds of the change that r²SCAN shows from that mesh to a converged one, since HSE06's electronic permittivity changed by about that share in our tests."]}, "values": {"electronic_permittivity": 3.97, "static_permittivity": 24.5, "refractive_index": 1.994, "birefringence": 0.013, "lowest_optical_vibration_at_Γ_in_cm⁻¹": 124, "highest_vibration_at_Γ_without_the_longitudinal_shift_in_cm⁻¹": 848, "highest_vibration_at_Γ_with_the_longitudinal_shift_in_cm⁻¹": 848}, "structure": {"cell": {"a": 5.353, "b": 5.417, "c": 9.286, "beta": 125.09}, "sites": [["Ca", "4e", 0.2418, 0.0352, 0.7491], ["Al", "2a", 0, 0, 0], ["Nb", "2d", 0.5, 0, 0.5], ["O", "4e", 0.1726, 0.2173, 0.4635], ["O", "4e", 0.2458, 0.7102, 0.4629], ["O", "4e", 0.3162, 0.016, 0.2458]], "relaxed_in": "PBE0", "starting_structure": "a calculated one from the Open Quantum Materials Database"}, "notes_on_the_results": {"notes": ["Our DFT code calculated the response to a field and the vibrations at Γ by perturbation theory in PBE0, for the relaxed crystal. The force constants come from a coarser k-mesh than usual, and are corrected by the change that r²SCAN shows between the two. The field's k-mesh was a little too coarse. So the response is corrected by two thirds of the change that r²SCAN shows from that mesh to a converged one, since HSE06's electronic permittivity changed by about that share in our tests. Uncorrected, its mean is 3.93.", "Electronic permittivity ε∞, with the ions held: 3.97 along b, and from 3.95 to 4.00 in the plane of a and c, with a mean of 3.97. Well below the gap and above the vibrations, the mean gives a refractive index of 1.994, and the birefringence is 0.013.", "Born charges in e, as means over directions: Ca +2.45, Al +3.91, Nb +6.26, O1 −2.50 (principal values −3.81, −1.85 and −1.84), O2 −2.52 (principal values −3.88, −1.85 and −1.81), O3 −2.51 (principal values −3.84, −1.92 and −1.77).", "Static permittivity, with the ions free and the cell held: 25.1 along b, and from 23.2 to 25.3 in the plane of a and c, with a mean of 24.5. Of the 20.5 that the ions add to the mean, 2.45 comes from the vibration at 299 cm⁻¹ (kinetic energy 47% O and 39% Nb), 2.37 from that at 175 cm⁻¹ (48% O and 40% Ca) and 2.13 from that at 311 cm⁻¹ (43% O, 37% Nb and 10% Al). The lowest vibration that adds 0.1 or more is at 127 cm⁻¹ (49% Ca and 44% Nb), and adds 0.20. The polar vibrations' mean frequency, weighted by what each adds and taken over inverse squares, is 240 cm⁻¹.", "Optical vibrations at Γ, without the longitudinal shift, run from 124 to 848 cm⁻¹, and number 57. The lowest one's kinetic energy is 46% Nb, 37% Ca and 14% O, and the highest one's 100% O. With the field that a long polar wave brings, the polar vibrations reach 809 cm⁻¹ at most, so the highest frequency is still the 848 of one that isn't polar."]}, "run_times": {"this_calculation": ["Our DFT code, PBE0 DFPT Γ-point phonons with their ground state (20 atoms, 18 k-points): 17 min on 16 vCPUs (Intel Xeon).", "Our DFT code, r²SCAN DFPT Γ-point phonons with their ground state, 2 runs (20 atoms): 2.4 min (18 k-points) and 7.5 min (36 k-points) on 16 vCPUs (Intel Xeon).", "Our DFT code, PBE0 single point (20 atoms, 12 k-points): 22 s on 16 vCPUs (AMD EPYC).", "Our DFT code, PBE0 DFPT permittivity and Born charges with their ground state (20 atoms, 12 k-points): 6.8 min on 16 vCPUs (Intel Xeon).", "Our DFT code, r²SCAN DFPT permittivity and Born charges with their ground state, 2 runs (20 atoms): 17 s (12 k-points) and 54 s (36 k-points, 144-point k-mesh for the field's response in a reduced basis) on 16 vCPUs (AMD EPYC).", "Together these used 9.3 vCPU-hours."]}}